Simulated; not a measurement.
{"formula": "KMgInAs2", "space_group": "C2/m", "property": "effective masses", "method": {"name": "r²SCAN+rVV10 without spin–orbit coupling or phonons, as the bare bands' conductivity masses, averaged over each edge's carriers at 300 K", "program": "The DFT code and BoltzTraP2 26.3.1", "known_error": "In our tests against HSE06 with spin–orbit coupling, r²SCAN's mean masses were 8% off for the electrons of 12 semiconductors and 13% off for the holes of nine, which were mostly too light."}, "notes": ["A carrier's mass is the harmonic mean over directions.", "The distance to the next band is the least at one k-point, among the states within 0.1 eV of the edge.", "Spin–orbit coupling on its heavy atoms can change the masses markedly."], "caution": "The crystal's structure or ground state is in some doubt; see the notes after the results.", "structure": {"cell": {"a": 13.924, "b": 4.378, "c": 9.708, "beta": 98.33}, "sites": [["K", "4i", 0.1514, 0, 0.1618], ["Mg", "4i", 0.1816, 0, 0.5705], ["In", "4i", 0.4471, 0, 0.3085], ["As", "4i", 0.1271, 0, 0.8209], ["As", "4i", 0.3712, 0, 0.5683]], "relaxed_in": "r²SCAN+rVV10", "starting_structure": "a calculated one from the Alexandria database"}, "values": {"electron_mass_mₑ": 0.16, "electron_masses_by_direction_mₑ": {"along b": 0.096, "at 6° from [101]": 0.21, "at 15° from [10−1]": 0.28}, "electron_density_of_states_mass_mₑ": 0.16, "effective_density_of_conduction_states_at_300_K_per_cm3": 1.7e+18, "conduction_bottom_at": "Γ", "distance_to_the_next_conduction_band_eV": 1.14, "hole_mass_mₑ": 0.83, "hole_masses_by_direction_mₑ": {"at 14° from a": 0.55, "along b": 0.69, "at 14° from the normal to the ab plane": 2.8}, "hole_density_of_states_mass_mₑ": 2.5, "effective_density_of_valence_states_at_300_K_per_cm3": 9.7e+19, "valence_top_at": "Γ", "distance_to_the_next_valence_band_eV": 0.0}, "ground_state": {"method": "r²SCAN+rVV10", "program": "dft", "energy_above_hull_meV_per_atom": 72, "magnetic_order": "none"}, "notes_on_the_results": {"notes": ["The remaining notes are on the crystal's structure and ground state.", "The crystal lies 72 meV per atom above another structure of this formula, one from our own calculations in space group P2/m.", "At its size, the gap in r²SCAN+rVV10 is typically 20 to 40% too narrow, by our tests, and can be under half the real one."]}, "run_times": {"this_property": ["r²SCAN+rVV10 single point with band energies, 6 runs (10 atoms, 96 k-points): from 11 s (bands at 58 k-points) to 32 s (bands at 280 k-points) on 16 vCPUs (Intel Xeon), summing to 2.2 min.", "BoltzTraP2, band interpolation and Boltzmann transport (10 atoms, 5 bands, 665 irreducible k-points): 26 s on 4 vCPUs (AMD EPYC).", "Together these used 36 vCPU-minutes."]}}